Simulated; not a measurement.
{"formula": "Sc2Zn2Al", "space_group": "Immm", "property": "plasma frequency and Fermi velocity", "method": {"name": "r²SCAN", "program": "The DFT code and BoltzTraP2 26.3.1", "known_error": "In our tests on 28 metals, its plasma frequencies missed the measured ones by 13% in the median and were mostly too high, most of all in the magnets Fe and FeSn, at 1.7 and 2.6 times the measured."}, "notes": ["BoltzTraP2 interpolated the bands from 965 irreducible k-points. The sums over the Fermi surface are at 300 K, without spin–orbit coupling. The plasma frequency is Drude's, unscreened. All electrons are taken to have one mean free path λ, which isn't calculated. Correlations that make electrons heavier are left out.", "These are the figures of the magnetic order that is given, and can change much with that order."], "caution": "The crystal's structure or ground state is in some doubt; see the notes after the results.", "structure": {"cell": {"a": 4.103, "b": 5.345, "c": 8.444}, "sites": [["Sc", "4i", 0, 0, 0.2973], ["Zn", "4g", 0, 0.2728, 0], ["Al", "2b", 0, 0.5, 0.5]], "relaxed_in": "r²SCAN", "starting_structure": "a calculated one from the Alexandria database"}, "values": {"plasma_frequency_eV": 4.19, "rms_fermi_velocity_1e5_m_per_s": 3.81, "resistivity_times_mean_free_path_1e-16_ohm_m2": 11.8, "lowest_plasma_frequency_eV": 3.25, "highest_plasma_frequency_eV": 4.85, "resistivity_times_mean_free_path_along_best_axis_1e-16_ohm_m2": 9.24, "resistivity_times_mean_free_path_along_worst_axis_1e-16_ohm_m2": 17.3, "spin_polarisation_of_current_percent": 4}, "ground_state": {"method": "r²SCAN", "program": "dft", "energy_above_hull_meV_per_atom": 82, "magnetic_order": "ferromagnetic", "kind_of_order_is_decided_in_this_method": false}, "notes_on_the_results": {"notes": ["The plasma frequency is 4.85 eV along a, 4.32 along b and 3.25 along c, with a root mean square of 4.19.", "The resistivity times λ is 9.24 × 10⁻¹⁶ Ω m² along a, 11.4 along b and 17.3 along c, with a harmonic mean of 11.8.", "The mean plasma frequency is 3.03 eV for the majority spin and 2.90 eV for the minority spin, which add in squares. In these sums the two spins have 0.45 and 0.41 states per eV and atom, with root-mean-square velocities of 3.80 and 3.82 × 10⁵ m/s. With one relaxation time, the current's spin polarisation is 4%, in favour of the majority spin.", "The remaining notes are on the crystal's structure and ground state.", "The magnetic order is undecided, since the lowest states are too close to rank with confidence. DFT often gives a metal weak moments that the real one lacks, so this one's may not be real."]}, "run_times": {"this_property": ["r²SCAN single point with band energies, 5 runs (5 atoms, 960 k-points, spin-polarised): from 18 s (bands at 965 k-points) to 22 s (bands at 372 k-points) on 16 vCPUs (Intel Xeon), summing to 1.7 min.", "BoltzTraP2, band interpolation and Boltzmann transport, 3 runs (5 atoms): from 10 s (11 bands, 372 irreducible k-points) to 23 s (12 bands, 965 irreducible k-points) on 4 vCPUs (AMD EPYC), summing to 45 s.", "Together these used 30 vCPU-minutes."]}}